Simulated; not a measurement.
{"formula": "Cs2KMnCl6", "space_group": "I4/mmm", "property": "relaxed structure and formation energy", "method": {"name": "r²SCAN+U+rVV10 (U = 1.7 eV on Mn)", "program": "dft", "known_error": "On oxides and halides with a U in our tests, it missed measured formation enthalpies by 0.03 eV per atom and volumes by 2% on average. Its competing phases and elements may have used any of our builds. Put on one zero, their energies agreed within 0.13 meV per atom in nine of ten, but about one magnetic run in fifty ended in another state."}, "notes": ["A learned potential took the relaxation's first steps, and DFT finished it. No distortion of lower symmetry was looked for, except any that an order of spins or orbitals brings, so the crystal may be unstable against one.", "The hull is built from a list of measured and predicted phases of these elements, in the same method. Most of those were relaxed by a learned potential and then loosely by DFT, which in a few left the potential's cell as it was.", "The energies of the metals with a U, and of O₂, F₂ and Cl₂, each have a shift that is fitted to measured formation enthalpies.", "A label such as Cl1 counts that element's sites, in the structure's order.", "The formation energy is relative to bcc Cs, bcc K, Mn's fitted energy and Cl₂'s fitted energy.", "Our list of phases has no other structure of this formula, so none was compared.", "In our tests on five chlorides and bromides, the gap in r²SCAN with a U was up to 1.5 eV too narrow.", "r²SCAN+U+rVV10 can choose the wrong magnetic order, or give one to a crystal that really has none."], "caution": "Some of these results are doubtful; see the notes after them.", "values": {"formation_energy_eV_per_atom": -1.925, "energy_above_hull_meV_per_atom": 13, "band_gap_eV": 0.54, "gap_is_direct": false, "least_direct_gap_eV": 0.57, "density_g_per_cm3": 3.16, "volume_Å3_per_atom": 30.12, "magnetic_order": "ferromagnetic", "kind_of_order_is_decided_in_this_method": false, "net_moment_μB_per_formula_unit": 4.0, "dimensions_of_bonding": 3, "is_polar": false, "nearest_neighbours_Å": {"Mn–Cl": 2.31, "K–Cl": 2.92, "Cs–Cl": 3.71}, "neighbours": {"Cs": "12 Cl (4 at 3.71 and 8 at 3.81 Å) [CsCl₁₂ cuboctahedron]", "K": "6 Cl (2 at 2.92 and 4 at 2.93 Å) [KCl₆ octahedron]", "Mn": "6 Cl (4 at 2.31 and 2 at 2.57 Å) [MnCl₆ octahedron, uneven bonds]", "Cl1": "1 Mn at 2.57 Å, 1 K at 2.92 Å and 4 Cs at 3.71 Å", "Cl2": "1 Mn at 2.31 Å, 1 K at 2.93 Å and 4 Cs at 3.81 Å"}, "lowest_mixture_of_other_formulas": [{"formula": "Cs2MnCl6", "space_group": "Fm-3m", "share_of_atoms": 0.45, "formation_energy_eV_per_atom": -1.705, "structure_is_from": "the Materials Project"}, {"formula": "Cs2MnCl4", "space_group": "I4/mmm", "share_of_atoms": 0.35, "formation_energy_eV_per_atom": -2.071, "structure_is_from": "the Materials Project"}, {"formula": "KCl", "space_group": "Fm-3m", "share_of_atoms": 0.2, "formation_energy_eV_per_atom": -2.232, "structure_is_from": "the Materials Project"}], "energy_above_that_mixture_meV_per_atom": 13}, "structure": {"cell": {"a": 7.406, "c": 10.983}, "sites": [["Cs", "4d", 0, 0.5, 0.25], ["K", "2a", 0, 0, 0], ["Mn", "2b", 0, 0, 0.5], ["Cl", "4e", 0, 0, 0.2661], ["Cl", "8h", 0.2795, 0.2795, 0]], "relaxed_in": "r²SCAN+U+rVV10 (U = 1.7 eV on Mn)", "before_relaxation": {"source": "a calculated one from the Open Quantum Materials Database", "space_group": "I4/mmm", "cell": {"a": 7.45, "c": 11.134}, "sites": [["Cs", "4d", 0, 0.5, 0.25], ["K", "2a", 0, 0, 0], ["Mn", "2b", 0, 0, 0.5], ["Cl", "4e", 0, 0, 0.2671], ["Cl", "8h", 0.2824, 0.2824, 0]]}}, "notes_on_the_results": {"notes": ["The magnetic order is undecided, since the lowest states are too close to rank with confidence. The spins lie 7.4 Å or more apart and hardly couple, so they would be paramagnetic at all but the lowest temperatures.", "The gap depends on the order: in r²SCAN+U+rVV10 and on the same k-points, another state, with opposed spins and no net moment, has a gap that is 0.11 eV wider.", "Occupations of the d shells' natural orbitals, out of 1 for each spin, with U = 1.7 eV on Mn: Mn, majority 1.00 × 3, 0.99, 0.58 and minority 0.24, 0.16, 0.07, 0.05 × 2.", "The electrons with a U may settle in several states, and this is the lowest that a search found in this cell.", "The band gap is indirect, from the zone-boundary point k = (0.5, 0, 0.5) to the zone-boundary point k = (0.5, 0.5, 0.5). Both edges of the gap belong to the majority spin. The least direct gap within one spin lies at the zone-boundary point k = (0.5, 0.5, 0.5). Here k is in the reciprocal axes of the conventional cell."]}, "run_times": {"relaxation_and_ground_state": ["The learned potential PET-OMat, first guess at the structure, which DFT may not use (10 atoms): 10 s on 4 vCPUs (Intel Xeon).", "r²SCAN+U+rVV10 single point, 8 runs (10 atoms, spin-polarised): from 7 s (3×3×3 k-mesh) to 25 s (128 k-points) on 4 vCPUs, summing to 1.8 min.", "r²SCAN+U+rVV10 single point, 4 runs (20 atoms, spin-polarised): from 7 s to 15 s (both of those: 32 k-points, light settings) on 16 vCPUs, summing to 42 s.", "r²SCAN+U+rVV10 search for the lowest filling of the orbitals, 2 runs (10 atoms, 2×2×2 k-mesh, spin-polarised, light settings): 14 to 20 s each on 4 vCPUs.", "r²SCAN+U+rVV10 relaxation (10 atoms, 75 k-points, spin-polarised, 6 steps): 11 s on 16 vCPUs (Intel Xeon).", "r²SCAN+U+rVV10 single point with band energies, 3 runs (10 atoms, 128 k-points, spin-polarised): from 7 s (bands at 28 k-points) to 9 s (bands at 10 k-points) on 16 vCPUs, summing to 25 s.", "Together these used 31 vCPU-minutes."]}}